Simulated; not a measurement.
{"formula": "RbBeScSe3", "space_group": "Cmcm", "property": "Bader charges", "method": {"name": "r²SCAN+rVV10, with Bader's analysis of the density", "program": "our DFT code", "known_error": "In our tests on over 100 crystals, our DFT code's and VASP's mean charges of an element differed by 0.01 e in the median, and by about 0.3 e at most, in perchlorates, where our DFT code's match a calculation with all the electrons."}, "notes": ["Sites are numbered by element in the order of the structure's list, and are given only where an element's atoms differ by 0.05 e or more.", "A Bader charge is not an oxidation state: in a salt it's usually smaller, and in an alloy it also counts how the atoms share the space.", "Our own script averages the atoms' charges, and gives any maximum of the density on a bond between two like atoms of a non-metal or metalloid to those atoms.", "The remaining notes are on the crystal's structure and ground state.", "The gap in r²SCAN+rVV10 is typically 20 to 30% too narrow, by our tests."], "structure": {"cell": {"a": 3.849, "b": 15.034, "c": 10.27}, "sites": [["Rb", "4c", 0, 0.26, 0.25], ["Be", "4c", 0, 0.5389, 0.25], ["Sc", "4a", 0, 0, 0], ["Se", "4c", 0, 0.9475, 0.25], ["Se", "8f", 0, 0.3829, 0.5662]], "relaxed_in": "r²SCAN+rVV10", "starting_structure": "a calculated one from the Open Quantum Materials Database"}, "values": {"mean_charges_e": {"Rb": 0.82, "Be": 1.63, "Sc": 1.81, "Se": -1.42}, "charges_of_unlike_sites_e": {"Se1": -1.46, "Se2": -1.4}, "mean_basin_volumes_Å3": {"Rb": 27.2, "Be": 2.5, "Sc": 10.5, "Se": 36.1}}, "ground_state": {"method": "r²SCAN+rVV10", "program": "our DFT code", "energy_above_hull_meV_per_atom": 0, "magnetic_order": "none"}, "run_times": {"this_property": ["Our DFT code, r²SCAN+rVV10 single point with Bader charges (12 atoms, 144 k-points): 37 s on 4 vCPUs (AMD EPYC)."]}}